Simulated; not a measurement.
{"formula": "CdZnSeS", "space_group": "R3m", "property": "band gap", "method": {"name": "HSE06, without phonons or spin–orbit coupling, but for the values that name the coupling", "program": "dft", "known_error": "In our tests on 150 semiconductors to which it gave 1 to 4 eV, HSE06 missed the measured gap by 0.3 eV on average, and was up to about 1 eV too narrow in ionic ones."}, "notes": ["The change that spin–orbit coupling makes to the gap is from HSE06 made self-consistent with it.", "In our tests on 16 gaps under 4 eV, HSE06 with the coupling was 0.2 eV narrower than measured on average, and it can be 1 eV narrower in an ionic crystal."], "values": {"band_gap_eV": 1.63, "gap_type": "direct", "valence_top_at": "Γ", "conduction_bottom_at": "Γ", "least_direct_gap_eV": 1.63, "band_gap_with_spin_orbit_eV": 1.49, "least_direct_gap_with_spin_orbit_eV": 1.49}, "measured": ["Measured on Cd0.5Zn0.5S0.5Se0.5 (wurtzite, P63mc): band gap 2.43 eV (film, 300 K, optical transmission).", "Measured on Cd0.5Zn0.5S0.5Se0.5 (wurtzite, P63mc): band gap 2.45 eV (film, 300 K, optical transmission)."], "structure": {"cell": {"a": 4.045, "c": 20.293}, "sites": [["Cd", "3a", 0, 0, 0], ["Zn", "3a", 0, 0, 0.4908], ["Se", "3a", 0, 0, 0.6111], ["S", "3a", 0, 0, 0.1246]], "relaxed_in": "r²SCAN", "starting_structure": "a calculated one from the Alexandria database"}, "ground_state": {"method": "r²SCAN", "program": "dft", "energy_above_hull_meV_per_atom": 86, "band_gap_eV": 1.11, "magnetic_order": "none"}, "run_times": {"this_property": ["HSE06 single point (4 atoms, 196 k-points): 11 s on 16 vCPUs (AMD EPYC).", "r²SCAN+SOC single point with band energies (4 atoms, 64 k-points, with a search for the band edges over many further k-points): 5 s on 16 vCPUs (AMD EPYC).", "HSE06+SOC single point (4 atoms, 196 k-points): 47 s on 16 vCPUs (AMD EPYC).", "Together these used 17 vCPU-minutes."]}}